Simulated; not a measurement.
{"reaction": "[InH2I]2 → 2 InH2I", "what": "Splitting the dimer of dihydridoiodoindium, in the gas", "about": "Each species is calculated as one uncharged molecule in vacuum, in its lowest form found, whatever its form in a real solid, liquid or vapour. Molecules are chosen to fill series, and some have never been made.", "series": ["Splitting the dimer of MH2I, in the gas", "Splitting the dimer of InIZ2, in the gas", "Splitting the dimer of InH2Z, in the gas"], "method": {"program": "The DFT code, in Gaussian basis sets, with all electrons and scalar relativity (X2C).", "structures": "Shapes, conformers and spins were searched with the learned potential OrbMol-v2. The lowest few of each spin were then relaxed in PBE0-D3(BJ), which also gave the harmonic vibrations. That used x2c-TZVPPall on C and H, and the energies' basis on other atoms.", "energies": "Single points on those structures, each with a search for lower electronic states, in x2c-TZVPPall (quadruple zeta from K on) with added diffuse functions, and with no counterpoise correction. Open shells are unrestricted, and so is a singlet where that lowers it. Each species has the spin that is lowest in ωB97M-V, which is the main method. ωB97M(2) is a double hybrid.", "CCSD(T)": "On restricted Hartree–Fock orbitals, in x2c-TZVPPall, plus MP2's change on going to x2c-QZVPPall with added diffuse functions. Hf to Hg instead have cc-pwCVTZ-PP and cc-pwCVQZ-PP, with core potentials. The valence is correlated, with any shells just under it, and the rest is frozen. It isn't extrapolated to a complete basis.", "thermal_terms": "An ideal gas at 1 bar, of rigid rotors with PBE0-D3(BJ)'s unscaled harmonic vibrations. The entropy of modes under about 100 cm⁻¹ is damped by Grimme's formula. Only one conformer counts, so entropies and free energies of floppy molecules are rough. All the methods share these terms, and the spin–orbit shift.", "charges_and_bond_orders": "Intrinsic charges and spin populations come from the DFT code's own form of intrinsic atomic orbitals, and bond orders are Wiberg–Mayer indices in similar orbitals.", "spin_orbit_coupling": "Its shift is that of self-consistent two-component PBE0, in a triple-zeta basis with spin–orbit core potentials on heavy atoms. A light degenerate radical has its first-order lowering instead, and a free F, Cl or Br atom has its hydride's shift plus that lowering (an atom's from the DFT code's built-in PBE atom)."}, "check_against_measurements": "This reaction counts as unchecked, as the check had too few cases like it. On 20 measured enthalpies of splitting dimers (halides of Li, Na, K, Al, Ga, In, Sn and Fe, and Al2Me6), ωB97M-V is off by a mean of 5 kJ/mol (3.1%), and passes the marks that were set beforehand.", "check_of_the_search": "Of 139 random reactions that were searched again, with 2.5 times the effort and other random starts, 0 of 263 species and 2 of 32 saddles came out over 4 kJ/mol lower. The largest fall in a barrier was 41 kJ/mol (13%). The reaction enthalpies moved by a mean of 0.1 kJ/mol (0.04%). That leaves out 1 whose repeat hadn't ended.", "products_less_reactants": {"enthalpy_at_298_K_kJ_per_mol": {"ωB97M-V": 109.2, "PBE0-D3(BJ)": 111.8, "r²SCAN-D4": 111.7, "ωB97M(2)": 111.1, "CCSD(T)": 110.2}, "agreement": "The 5 values agree on its sign. They span 3 kJ/mol, or 2% of ωB97M-V's.", "its_parts_kJ_per_mol": {"ωB97M-V electronic energy": 117.2, "spin–orbit shift": -1.5, "PBE0-D3(BJ) zero-point energy": -5.7, "heating to 298 K": -0.8}, "PBE0-D3(BJ)_entropy_at_298_K_J_per_mol_K": 163, "ωB97M-V_Gibbs_energy_at_1_bar_kJ_per_mol": {"298 K": 61, "500 K": 25, "700 K": -9}, "D3(BJ)_dispersion's_part_of_PBE0's_value_kJ_per_mol": 15.6}, "ceilings_on_the_rate": {"method": "A rough ceiling, as no path was searched: the equilibrium constant, times the rate at which the two products would rejoin if every collision of hard spheres 5 Å across did so, and at most kT/h. A barrier to rejoining, a change of spin or the need to line up makes the real rate lower, perhaps by powers of ten. It's the forward rate alone, in the high-pressure limit, so a small molecule at a reactor's pressure can be far slower, and a surface far faster. The rates aren't checked against measurements, and an error of 10 kJ/mol changes one 8-fold at 300 °C. The methods share their entropies, whose error can be tenfold too, and isn't in the spread.", "200 °C": {"log10_of_the_rate_per_s": {"ωB97M-V": 5.9, "PBE0-D3(BJ)": 5.6, "r²SCAN-D4": 5.6, "ωB97M(2)": 5.7, "CCSD(T)": 5.8}, "spread_across_methods_in_powers_of_ten": 0.3, "in_ωB97M-V": {"set_by": "the products' parting", "ΔH_kJ_per_mol": 107, "log10_of_the_prefactor_of_exp(−ΔH/RT)_per_s": 17.7}}, "300 °C": {"log10_of_the_rate_per_s": {"ωB97M-V": 8.0, "PBE0-D3(BJ)": 7.8, "r²SCAN-D4": 7.8, "ωB97M(2)": 7.9, "CCSD(T)": 7.9}, "spread_across_methods_in_powers_of_ten": 0.2, "in_ωB97M-V": {"set_by": "the products' parting", "ΔH_kJ_per_mol": 105, "log10_of_the_prefactor_of_exp(−ΔH/RT)_per_s": 17.6}}, "400 °C": {"log10_of_the_rate_per_s": {"ωB97M-V": 9.5, "PBE0-D3(BJ)": 9.3, "r²SCAN-D4": 9.3, "ωB97M(2)": 9.4, "CCSD(T)": 9.4}, "spread_across_methods_in_powers_of_ten": 0.2, "in_ωB97M-V": {"set_by": "the products' parting", "ΔH_kJ_per_mol": 104, "log10_of_the_prefactor_of_exp(−ΔH/RT)_per_s": 17.5}}}, "species": [{"species": "[InH2I]2", "name": "dihydridoiodoindium dimer", "formula": "H4I2In2", "spin": "singlet", "starts_relaxed": {"by the learned potential": 48, "by DFT, until clearly higher": 5}, "in_PBE0-D3(BJ)": {"bonds_to_the_centre": [{"ligand": "H", "count": 4, "distances_Å": {"In–H": 1.703}, "bond_order": 0.92, "relaxed_force_constant_N_per_m": 203, "ligand's_intrinsic_charge_e": -0.15}, {"ligand": "I", "count": 2, "binds": "bridging", "distances_Å": {"In–I": [2.896, 2.899]}, "sum_of_those_bonds'_orders": 1.23, "ligand's_intrinsic_charge_e": -0.15}], "angles_degrees": {"H–In–H": [138], "H–In–I": [104, 105], "I–In–I": [92]}, "distance_between_the_centres_Å": 3.839, "bond_order_between_the_centres": 0.05, "centre's_charge_e": {"intrinsic": 0.46, "Bader": 1.12}, "dipole_moment_D": 0.43, "highest_filled_level_eV": -7.66, "orbital_gap_eV": 6.25, "zero_point_energy_kJ_per_mol": 70.1, "entropy_at_298_K_J_per_mol_K": 428, "strongest_harmonic_infrared_bands_[cm⁻¹,km/mol]": [[132, 36], [549, 420], [580, 297], [1863, 145], [1887, 339]], "atoms_Å": "In 0.000 0.000 0.000; H 1.384 0.047 -0.990; H -0.385 -0.254 1.640; I -1.503 2.376 -0.694; In -3.695 0.492 -0.915; H -4.411 0.823 -2.424; H -4.182 0.255 0.701; I -1.874 -1.705 -1.410"}}, {"species": "InH2I", "name": "dihydridoiodoindium", "formula": "H2IIn", "spin": "singlet", "starts_relaxed": {"by the learned potential": 16, "by DFT, until clearly higher": 3}, "in_PBE0-D3(BJ)": {"bonds_to_the_centre": [{"ligand": "H", "count": 2, "distances_Å": {"In–H": 1.709}, "bond_order": 0.91, "relaxed_force_constant_N_per_m": 199, "ligand's_intrinsic_charge_e": -0.17}, {"ligand": "I", "count": 1, "distances_Å": {"In–I": 2.674}, "bond_order": 1.07, "relaxed_force_constant_N_per_m": 140, "ligand's_intrinsic_charge_e": -0.25}], "angles_degrees": {"H–In–H": [132], "H–In–I": [114]}, "centre's_charge_e": {"intrinsic": 0.58, "Bader": 1.13}, "dipole_moment_D": 2.31, "highest_filled_level_eV": -7.32, "orbital_gap_eV": 5.22, "zero_point_energy_kJ_per_mol": 32.2, "entropy_at_298_K_J_per_mol_K": 295, "strongest_harmonic_infrared_bands_[cm⁻¹,km/mol]": [[199, 25], [522, 76], [567, 241], [1853, 91], [1864, 213]], "atoms_Å": "In 0.000 0.000 0.000; H 0.424 -1.181 -1.161; H -0.076 1.706 -0.072; I -0.674 -1.014 2.381"}}], "notes_on_the_results": {"remarks": ["The dimer is bridged by 2 I."]}, "run_times": ["search over shapes, conformers and spins, with the learned potential OrbMol-v2, 2 runs (4 to 8 atoms): 12 to 47 s each on 4 vCPUs (AMD EPYC).", "PBE0-D3(BJ) relaxations and vibrations, in the DFT code (8 atoms): 877 s on 8 vCPUs (AMD EPYC).", "single points in four functionals, with PBE0's charges and bond orders, in the DFT code (8 atoms): 96 s on 8 vCPUs (AMD EPYC).", "PBE0-D3(BJ) relaxations and vibrations, in the DFT code (4 atoms): 138 s on 4 vCPUs (AMD EPYC).", "single points in four functionals, with PBE0's charges and bond orders, in the DFT code (4 atoms): 49 s on 4 vCPUs (AMD EPYC).", "PBE0 single points without and with spin–orbit coupling, in the DFT code, 2 runs (4 to 8 atoms): 7 to 11 s each on 4 vCPUs (AMD EPYC).", "CCSD(T) in a triple-zeta basis, and MP2 in a quadruple-zeta one, in the DFT code (8 atoms): 76 s on 16 vCPUs (AMD EPYC).", "CCSD(T) in a triple-zeta basis, and MP2 in a quadruple-zeta one, in the DFT code (4 atoms): 15 s on 8 vCPUs (AMD EPYC)."]}